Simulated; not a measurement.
{"formula": "RbTbSe2", "space_group": "R-3m", "property": "relaxed structure and ground state", "method": {"name": "PBEsol", "program": "VASP 6.6.1", "in_general": "The crystal is relaxed with density functional theory in VASP, a plane-wave PAW code, using PBEsol, a GGA functional, with spin. DFT starts from a learned potential's guess (PET-MAD or PET-OMat) where that lies near the starting structure, and from the starting structure too where the guess goes far. A few collinear magnetic orders are tried wherever a moment survives, and the relaxation keeps the starting symmetry unless such an order lowers it. All this is at 0 K, for perfectly ordered crystals, without zero-point energy, spin–orbit coupling, a Hubbard U or long-range dispersion forces. VASP gives the energies, forces and stresses, and our own optimiser moves the atoms and the cell, with the stress corrected for the finite cutoff.", "caveats": ["Holding 4f in the core can leave false steps in formation energy against La and Lu, which keep it in the valence. We haven't measured them in PBEsol. A frozen 4f shell overstates the lanthanides' contraction. In our r²SCAN tests against measured cells, insulators' volumes were typically 2% too large with Pr or Nd and 1 to 2% too small with Dy to Tm, against 0.5% too large with Y, La or Lu.", "Our PAW files hold the 4f electrons of Tb in the core, as those of a trivalent ion, so its 4f moments and levels are left out unless a method treats that shell by name."]}, "notes": ["Tb is calculated as trivalent, with its 4f electrons held in the core, so their moment and levels are left out.", "Holding 4f in the core can leave false steps in formation energy against La and Lu, which keep it in the valence. We haven't measured them in PBEsol. A frozen 4f shell overstates the lanthanides' contraction. In our r²SCAN tests against measured cells, insulators' volumes were typically 2% too large with Pr or Nd and 1 to 2% too small with Dy to Tm, against 0.5% too large with Y, La or Lu."], "structure": {"cell": {"a": 4.185, "c": 23.584}, "sites": [["Rb", "3a", 0, 0, 0], ["Tb", "3b", 0, 0, 0.5], ["Se", "6c", 0, 0, 0.2326]], "relaxed_in": "PBEsol", "starting_structure": "a measured one from the Crystallography Open Database", "before_relaxation": {"space_group": "R-3m", "cell": {"a": 4.22, "c": 23.631}, "sites": [["Rb", "3a", 0, 0, 0], ["Tb", "3b", 0, 0, 0.5], ["Se", "6c", 0, 0, 0.2327]]}}, "values": {"volume_Å3_per_atom": 29.82, "density_g_per_cm3": 5.6, "formation_energy_eV_per_atom": -1.739, "band_gap_eV": 1.75, "least_direct_gap_eV": 2.48, "magnetic_order_without_4f_moments": "none"}, "measured": ["Measured at 153 K: a = 4.220 Å and c = 23.631 Å (Deng et al., Inorganic Chemistry, 2002; COD 4318775). The relaxed volume is 1.9% smaller. In the measured cell, the relaxed fractional coordinates put every atom within 0.01 Å of its measured place."], "notes_on_the_results": {"notes": ["Relaxed RbTbSe₂: space group R-3m, 4 atoms in the primitive cell, 29.82 Å³ per atom, 5.60 g/cm³", "Neighbours: Rb has 6 Se at 3.39 Å [RbSe₆ octahedron, angles 76 to 104°]. Tb has 6 Se at 2.87 Å [TbSe₆ octahedron, angles 87 to 93°]. Se has 3 Tb at 2.87 Å and 3 Rb at 3.39 Å.", "Formation energy: −1.739 eV per atom, from bcc Rb (space group Im-3m), hcp Tb (space group P6_3/mmc) and trigonal Se (space group P3_121).", "Magnetism: no moments survive from a start with parallel spins. Tb's 4f moment is left out, since its 4f electrons are held in the core.", "Band gap (PBEsol): 1.75 eV, indirect, from Γ to the zone-boundary point k = (0, 0.5, 1). The least direct gap is 2.48 eV, at the zone-boundary point k = (0, 0.5, 1). Here k is in the reciprocal axes of the conventional cell."]}, "run_times": {"this_calculation": ["VASP, PBEsol single point, 2 runs (4 atoms): 14 s (196 k-points) and 15 s (49 k-points, spin-polarised, light settings) on 16 vCPUs.", "The learned potential PET-OMat, finite-difference Hessian to precondition DFT's relaxation (4 atoms): 11 s on 4 vCPUs (Intel Xeon).", "VASP, PBEsol relaxation (4 atoms, 49 k-points, 3 steps): 22 s on 16 vCPUs (Intel Xeon).", "VASP, PBEsol single point with band energies (4 atoms, 100 k-points, bands at 77 k-points): 25 s on 16 vCPUs (AMD EPYC).", "Together these used 21 vCPU-minutes."]}}